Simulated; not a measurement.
{"formula": "Zr4SbAs2P", "space_group": "P-6m2", "property": "optical response and colour of a metal", "method": {"name": "r²SCAN", "program": "dft", "known_error": "In our tests on 21 metals, its reflectance near 633 nm missed the measured one by 4 percentage points in the median, but by 19 to 28 in copper, TiN and AuAl₂, and in an earlier test by 38 in VN."}, "notes": ["The spectrum is that of independent particles, without local fields or spin–orbit coupling. The free electrons' damping isn't calculated, but taken as 0.1 eV. The transitions between bands are smeared by 0.1 eV, and their lifetimes, which would smooth peaks and dips, are left out.", "A reflectance is a flat surface's at normal incidence, and the colour is that of its mirror reflection in daylight. They and ε are means over polarisations. The film is free-standing and has that mean ε, and the sunlight is AM1.5G. The sphere is far smaller than the wavelength, and a value for a range is a mean over photon energy.", "The lowest plasmon is taken as the first energy at which ε₁ rises through zero with an ε₂ under 2, or under 5 if that zero is sharp. The strongest peak of energy loss can lie far higher. Over 8 eV ε₁ often grazes zero, so the plasmon can be many eV wide, and another zero could have counted. Its energy hasn't been tested against measurement."], "structure": {"cell": {"a": 3.844, "c": 13.14}, "sites": [["Zr", "2g", 0, 0, 0.3755], ["Zr", "2h", "1/3", "2/3", 0.1479], ["Sb", "1a", 0, 0, 0], ["As", "2i", "2/3", "1/3", 0.2603], ["P", "1d", "1/3", "2/3", 0.5]], "relaxed_in": "r²SCAN", "starting_structure": "a calculated one from the Open Quantum Materials Database"}, "values": {"unscreened_plasma_energy_of_free_electrons_eV": 2.6, "least_unscreened_plasma_energy_over_polarisations_eV": 1.92, "polarisation_of_plasmon_and_onset": "across c", "lowest_plasmon_eV": 17.98, "interband_onset_eV": null, "reflectance_percent": {"450 nm": 42, "550 nm": 48, "633 nm": 55, "650 nm": 56}, "permittivity_at_633_nm": {"ε1": -3.1, "ε2": 17}, "interband_ε2": {"0.5 eV": 57, "0.75 eV": 43, "1 eV": 37, "1.25 eV": 31, "1.5 eV": 27, "2 eV": 17, "3 eV": 11, "5 eV": 9.5}, "plasmonic_quality_−ε1/ε2_at_633_nm": 0.18, "colour_CIELAB": {"L*": 75, "a*": 3, "b*": 8, "C*": 8}, "sunlight_absorbed_by_an_opaque_piece_percent": 45, "daylight_through_a_10_nm_film_percent": 32, "width_of_hyperbolic_range_eV": 0.0, "absorption_of_a_small_sphere_in_water_um2_per_um3": {"400 to 700 nm": 18, "700 to 1350 nm": 5.2}, "mean_interband_ε2_from_800_to_2500_nm": 37}, "ground_state": {"method": "r²SCAN", "program": "dft", "energy_above_hull_meV_per_atom": 69, "magnetic_order": "none"}, "notes_on_the_results": {"notes": ["The free electrons' plasma energy is 2.60 eV (2.9 across c and 1.9 along c). The plasmon is given for light polarised across c, where the crystal conducts best. That polarisation's ε₁ first rises through zero at 1.52 eV, but with an ε₂ of 19 that is too damped to count as a plasmon. The lowest zero that is sharp, or has little loss, is the plasmon at 17.98 eV.", "For light polarised across c, the ε₂ of the transitions between bands is already over 1 at 0.3 eV, the lowest energy that is looked at, so no onset is given. A clear window, in which it stays under 1 just above the plasmon, is looked for only where the plasmon lies under 5 eV.", "At 633 nm, by axis, ε is 0.23 + 16i across c and −9.8 + 19i along c. Depending on the polarisation, it reflects 50% across c and 65% along c, a contrast of 15 points.", "The absorption of a small sphere of it in water has no strong, clear peak between 0.5 and 5 eV, but rises to 47 μm² per μm³ by 5 eV. The sphere's plasmon needs ε₁ near −3.5 and a small ε₂.", "From 0.3 eV, the lowest energy that is looked at, to 1.51 eV, ε₁ is negative for one polarisation and positive for another, and that is the widest of several such stretches. But to count as hyperbolic it has to be larger in size than ε₂ in both, and no such range is 0.05 eV wide. Within that stretch it comes nearest at 0.30 eV, where ε is −39 + 103i across c and 32 + 87i along c."]}, "run_times": {"this_property": ["r²SCAN single point with independent-particle optics (8 atoms, 484 k-points, 119 bands, k·p interpolation between the k-points): 67 s on 4 vCPUs (Intel Xeon)."]}}